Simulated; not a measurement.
{"formula": "LiSb2F7", "space_group": "Pnma", "property": "relaxed structure and formation energy", "method": {"name": "r²SCAN+rVV10", "program": "dft", "known_error": "On layered crystals in our tests, it missed measured formation enthalpies by 0.08 eV per atom and volumes by 1.9% on average; but in 131 F-rich crystals, r²SCAN+rVV10, mostly without a U, made every volume smaller than the measured one, by 6% on average. Its competing phases and elements may have used any of our builds. Put on one zero, their energies agreed within 0.13 meV per atom in nine of ten, but about one magnetic run in fifty ended in another state."}, "notes": ["A learned potential took the relaxation's first steps, and DFT finished it. No distortion of lower symmetry was looked for, except any that an order of spins or orbitals brings, so the crystal may be unstable against one.", "The values with spin–orbit coupling rest on a further run, with no atom moved. All the others leave it out.", "The hull is built from a list of measured and predicted phases of these elements, in the same method. Most of those were relaxed by a learned potential and then loosely by DFT, which in a few left the potential's cell as it was.", "A label such as F1 counts that element's sites, in the structure's order.", "The formation energy is relative to bcc Li, rhombohedral Sb and F₂ molecules.", "The gap of a halide in r²SCAN+rVV10 is typically 25 to 35% too narrow, by our tests."], "caution": "Some of these results are doubtful; see the notes after them.", "structure": {"cell": {"a": 8.516, "b": 14.351, "c": 4.631}, "sites": [["Li", "4c", 0.0821, 0.25, 0.1449], ["Sb", "8d", 0.1086, 0.5992, 0.2864], ["F", "4c", 0.4087, 0.25, 0.6259], ["F", "8d", -0.0058, 0.6567, 0.6022], ["F", "8d", 0.1495, -0.0019, 0.5974], ["F", "8d", 0.1978, 0.153, 0.9432]], "relaxed_in": "r²SCAN+rVV10", "before_relaxation": {"source": "a calculated one from the Materials Project", "space_group": "Pnma", "cell": {"a": 8.568, "b": 14.309, "c": 4.695}, "sites": [["Li", "4c", 0.0746, 0.25, 0.1361], ["Sb", "8d", 0.1112, 0.5993, 0.294], ["F", "4c", 0.4076, 0.25, 0.6405], ["F", "8d", 0.0024, 0.6565, 0.6132], ["F", "8d", 0.1513, 0.0006, 0.5939], ["F", "8d", 0.1947, 0.1523, 0.9448]]}}, "values": {"formation_energy_eV_per_atom": -2.659, "energy_above_hull_meV_per_atom": 0, "cohesive_energy_eV_per_atom": 4.0, "band_gap_eV": 5.09, "gap_is_direct": false, "least_direct_gap_eV": 5.15, "density_g_per_cm3": 4.5, "volume_Å3_per_atom": 14.15, "magnetic_order": "none", "formation_energy_with_spin_orbit_eV_per_atom": -2.65, "band_gap_with_spin_orbit_eV": 5.04, "least_direct_gap_with_spin_orbit_eV": 5.1, "dimensions_of_bonding": 2, "is_polar": false, "nearest_neighbours_Å": {"Li–F": 1.89, "Sb–F": 1.94}, "neighbours": {"Li": "5 F (2 at 1.89 and 3 at 1.94 Å) [LiF₅ square pyramid]", "Sb": "6 F (3 at 1.94 to 2.04, 1 at 2.29 and 2 at 2.67 to 2.69 Å) [1 more F at 2.92 Å]", "F1": "1 Li at 1.94 Å and 2 Sb at 2.29 Å", "F2": "1 Li at 1.89 Å and 1 Sb at 1.94 Å", "F3": "3 Sb (1 at 2.04, 1 at 2.67 and 1 at 2.69 Å)", "F4": "1 Li at 1.94 Å and 1 Sb at 1.96 Å"}, "shortest_distances_of_other_pairs_Å": {"Li–Sb": 3.36, "Sb–Sb": 3.93}, "lowest_mixture_of_other_formulas": [{"formula": "LiSbF4", "space_group": "P2_13", "share_of_atoms": 0.6, "formation_energy_eV_per_atom": -2.751, "structure_is_from": "the Materials Project"}, {"formula": "SbF3", "space_group": "Ama2", "share_of_atoms": 0.4, "formation_energy_eV_per_atom": -2.51, "structure_is_from": "the Materials Project"}], "energy_above_that_mixture_meV_per_atom": -4}, "notes_on_the_results": {"notes": ["Through its 5 F, Li shares corners with 6 Sb. Through its 6 F, Sb shares an edge with 1 Sb, and corners with 3 Li and 5 Sb (Sb–F–Sb 106 to 141°).", "The strongest bonds, judged by their lengths, form layers, and the shortest contact between those is Sb–F at 2.67 Å. The longer bonds between the layers would make it count as three-dimensional if all were about 0.1 Å shorter, so calling it layered says little about how firmly the layers hold.", "Learned potentials relaxed some other structures of this formula and put them higher, and DFT didn't calculate them, so one may still be lower. The nearest is in space group C2/c, and is estimated to lie about 45 meV per atom higher.", "The relaxed crystal is itself among the listed phases, one from the Materials Project, and the Materials Project or the COD lists a sample in its space group.", "No moments survive from a start with parallel spins.", "The band gap is indirect, from a point near k = (0.2, 0, 0.26) to Γ. The least direct gap lies at Γ. Here k is in the reciprocal axes of the conventional cell."]}, "run_times": {"relaxation_and_ground_state": ["The learned potential PET-MAD, first guess at the structure, which DFT may not use (40 atoms): 14 s on 4 vCPUs (Intel Xeon).", "r²SCAN+rVV10 single point (40 atoms, 16 k-points, spin-polarised): 16 s on 16 vCPUs (AMD EPYC).", "r²SCAN+rVV10 single point (40 atoms, 12 k-points): 15 s on 4 vCPUs (AMD EPYC).", "r²SCAN+rVV10 relaxation, 2 runs (40 atoms): 18 s (72 k-points, 2 steps) and 22 s (16 k-points, 9 steps) on 16 vCPUs (AMD EPYC).", "r²SCAN+rVV10 single point with band energies, 2 runs (40 atoms, 16 k-points): 15 s (bands at 25 k-points) and 31 s (bands at 87 k-points) on 16 vCPUs (AMD EPYC).", "r²SCAN+rVV10+SOC single point with band energies (40 atoms, 12 k-points, bands at 14 k-points): 23 s on 16 vCPUs (AMD EPYC).", "Together these used 35 vCPU-minutes."]}}